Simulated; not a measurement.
{"formula": "Ca4Sb2O", "space_group": "I4/mmm", "property": "surface energy and band edges", "of": {"face": "(1 0 1)", "termination": "half a plane of CaO, with Ca at 0.74 Å beneath it as cut"}, "method": {"name": "r²SCAN+rVV10 on a slab, with HSE06 for the band edges that are marked so", "program": "dft", "known_error": "In our tests on ten faces, ionisation energies were on average 0.4 eV off in HSE06 and 0.8 in r²SCAN, and up to 1.1 and 1.7 too low (MgO), and seven faces' affinities 0.3 and 0.4 eV off on average, and up to 0.9 and 1.2; the surface energy is untested."}, "notes": ["The band edges are the crystal's own, and leave out the face's states in the gap.", "The cut leaves half of one plane on each side, and a face that ends in a whole plane can have very different values.", "The cut breaks 15.2 Ca–Sb (3.25 to 3.33 Å) and 5.1 Ca–O (2.33 to 2.68 Å) bonds per nm², for the two new faces together.", "The slab is bare and stoichiometric. A learned potential (PET-OMat) chose its cut and starting positions, from which r²SCAN+rVV10 relaxed it, with its middle held. A reconstruction may have been missed.", "The remaining notes are on the crystal's structure and ground state.", "The gap in r²SCAN+rVV10 is typically 20 to 30% too narrow, by our tests.", "With spin–orbit coupling a gap in r²SCAN+rVV10 is usually too narrow, so it needn't be nearer the real one than the gap without."], "structure": {"cell": {"a": 4.668, "c": 16.212}, "sites": [["Ca", "4c", 0, 0.5, 0], ["Ca", "4e", 0, 0, 0.1651], ["Sb", "4e", 0, 0, 0.3607], ["O", "2a", 0, 0, 0]], "relaxed_in": "r²SCAN+rVV10", "starting_structure": "a measured one from the Crystallography Open Database", "slab": {"atoms": 70, "thickness_A": 22.4, "surface_cell": {"a": 4.67, "b": 16.87, "gamma": 90.0}}}, "values": {"surface_energy_J_per_m2": 0.95, "ionisation_energy_eV": 2.91, "electron_affinity_eV": 1.68, "ionisation_energy_hse06_eV": 3.0, "electron_affinity_hse06_eV": 1.46, "gap_at_face_eV": 1.1, "filled_surface_states_above_valence_top_eV": 0.13, "tensile_surface_stress_averaged_over_directions_N_per_m": -0.1, "outer_atoms_move_out_from_slab_middle_A": {"Ca": -0.03, "O": -0.21}}, "ground_state": {"method": "r²SCAN+rVV10", "program": "dft", "energy_above_hull_meV_per_atom": 0, "magnetic_order": "none"}, "notes_on_the_results": {"notes": ["The values leave out spin–orbit coupling, which takes the crystal's gap from 1.23 to 1.05 eV, and can move both band edges.", "Another cut of this face gives 0.94 J/m², as the mean of its two sides."]}, "run_times": {"this_property": ["The learned potential PET-OMat, first guess at the structure, which DFT may not use (7 atoms): 10 s on 4 vCPUs (AMD EPYC).", "The learned potential PET-OMat, screening and relaxations of candidate slabs, 3 runs (at most 128 atoms): from 44 s (1 face) to 3.2 min (14 faces) on 16 vCPUs (AMD EPYC), summing to 4.8 min.", "r²SCAN+rVV10 relaxation in a fixed cell (14 atoms, 16 k-points, cell with vacuum, 5 steps): 19 s on 4 vCPUs (AMD EPYC).", "r²SCAN+rVV10 relaxation in a fixed cell, 7 runs (cell with vacuum): from 14 s (21 atoms, 16 k-points, 4 steps) to 50 s (35 atoms, 8 k-points, 5 steps) on 16 vCPUs (AMD EPYC), summing to 3.8 min.", "r²SCAN+rVV10 single point, 9 runs: from 8 s (7 atoms, 75 k-points) to 35 s (28 atoms, 4 k-points, cell with vacuum) on 4 vCPUs (AMD EPYC), summing to 2.7 min.", "r²SCAN+rVV10 single point, 8 runs (cell with vacuum): from 13 s (42 atoms, 3 k-points) to 55 s (35 atoms, 15 k-points) on 16 vCPUs (AMD EPYC), summing to 4.3 min.", "r²SCAN+rVV10 single point with band energies, 4 runs (cell with vacuum): from 15 s (21 atoms, 25 k-points, bands at 17 k-points) to 1.9 min (70 atoms, 10 k-points, bands at 18 k-points) on 16 vCPUs (AMD EPYC), summing to 4.6 min.", "r²SCAN+rVV10 single point with band energies, 2 runs (7 atoms, bands at 1 k-point): 6 s (75 k-points) and 7 s (147 k-points) on 4 vCPUs (AMD EPYC).", "HSE06 single point with band energies (7 atoms, 147 k-points, bands at 2 k-points): 15 s on 16 vCPUs (AMD EPYC).", "HSE06 single point, 4 runs (cell with vacuum): from 37 s (14 atoms, 9 k-points) to 27 min (42 atoms, 3 k-points) on 16 vCPUs (AMD EPYC), summing to 41 min.", "Together these used 16 vCPU-hours.", "These runs were for 4 cuts of its faces together."]}}